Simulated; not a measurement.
{"formula": "GaP3O9", "space_group": "P2_1/c", "property": "electronic permittivity and Born charges", "method": {"name": "HSE06 perturbation theory, with the ions held, on the structure from r²SCAN", "program": "dft", "known_error": "In our tests of HSE06 on 19 crystals without moments, the electronic permittivity was typically 2% from the measured one, and at worst 35% too low."}, "notes": ["The indices and the reflectance, at normal incidence, hold well below the gap and above the vibrations, and the polarisability is by Clausius and Mossotti's relation. A single permittivity is a mean over directions, and the single index and the reflectance follow from the mean electronic permittivity. The principal indices are listed lowest first, and the birefringence is their spread.", "Tensors have x along a and y in the plane of a and b, and a Born tensor is that of the atom at its site's listed position, with a row for each direction of the field. An element's sites are numbered in the structure's order.", "The structure's stability wasn't tested in HSE06.", "The remaining notes are on the crystal's structure and ground state.", "The gap in r²SCAN is typically 20 to 30% too narrow, by our tests."], "structure": {"cell": {"a": 6.204, "b": 15.243, "c": 8.303, "beta": 105.77}, "sites": [["Ga", "4e", 0.1179, 0.1377, 0.3779], ["P", "4e", 0.149, 0.0444, 0.7208], ["P", "4e", 0.2043, 0.1615, 0.0171], ["P", "4e", 0.413, 0.613, 0.207], ["O", "4e", 0.055, 0.0111, 0.34], ["O", "4e", 0.0635, 0.1535, 0.1356], ["O", "4e", 0.1609, 0.0748, 0.9057], ["O", "4e", 0.1745, 0.1221, 0.6188], ["O", "4e", 0.1801, 0.2385, 0.9052], ["O", "4e", 0.1967, 0.6599, 0.1425], ["O", "4e", 0.3702, 0.5142, 0.2545], ["O", "4e", 0.432, 0.1123, 0.4016], ["O", "4e", 0.4641, 0.1531, 0.1141]], "relaxed_in": "r²SCAN", "starting_structure": "a calculated one from the Materials Cloud three-dimensional crystals database, as copied in the data set Massive Atomic Diversity"}, "values": {"electronic_permittivity": 2.24, "refractive_index": 1.5, "principal_refractive_indices": [1.493, 1.494, 1.507], "birefringence": 0.014, "reflectance_below_the_gap": 0.04, "electronic_polarisability_Å3_per_formula_unit": 13.2, "electronic_permittivity_tensor": [[2.23, 0, -0.01], [0, 2.23, 0], [-0.01, 0, 2.27]], "born_charges_e": [{"site": "Ga", "mean": 3.51, "tensor": [[3.65, 0.32, -0.34], [0.36, 3.48, -0.24], [-0.15, 0.22, 3.38]]}, {"site": "P1", "mean": 3.61, "tensor": [[3.09, -0.05, 0.19], [-0.32, 3.78, 0.67], [-0.2, -0.14, 3.94]]}, {"site": "P2", "mean": 3.72, "tensor": [[3.09, -0.24, -0.03], [-0.23, 3.82, -0.39], [0.12, 0.47, 4.24]]}, {"site": "P3", "mean": 3.53, "tensor": [[4.22, 0.6, 0.33], [0.41, 3.14, 0.02], [0.3, 0.29, 3.21]]}, {"site": "O1", "mean": -1.51, "tensor": [[-1.49, -0.62, -0.24], [-0.54, -1.82, -0.27], [-0.2, -0.19, -1.22]]}, {"site": "O2", "mean": -1.54, "tensor": [[-1.52, -0.12, 0.67], [-0.08, -1.02, 0.22], [0.63, 0.13, -2.07]]}, {"site": "O3", "mean": -1.8, "tensor": [[-0.76, 0.11, 0.21], [0.18, -1.93, -1.19], [0.27, -1.2, -2.71]]}, {"site": "O4", "mean": -1.53, "tensor": [[-0.95, -0.19, 0.12], [-0.22, -1.56, 0.45], [0.3, 0.68, -2.09]]}, {"site": "O5", "mean": -1.62, "tensor": [[-0.89, 0.11, 0.03], [0.07, -2.58, 0.75], [0.06, 0.58, -1.39]]}, {"site": "O6", "mean": -1.5, "tensor": [[-2.41, 0.28, -0.37], [0.22, -1.1, 0.09], [-0.48, 0.12, -1.0]]}, {"site": "O7", "mean": -1.66, "tensor": [[-1.78, -1.07, -0.11], [-1.0, -2.33, 0.16], [-0.12, -0.01, -0.87]]}, {"site": "O8", "mean": -1.52, "tensor": [[-2.44, 0.17, 0.44], [0.25, -0.91, 0.01], [0.42, 0.04, -1.2]]}, {"site": "O9", "mean": -1.68, "tensor": [[-1.82, 0.38, -0.92], [0.4, -0.98, 0.56], [-0.95, 0.47, -2.23]]}]}, "ground_state": {"method": "r²SCAN", "program": "dft", "energy_above_hull_meV_per_atom": 0, "magnetic_order": "none"}, "run_times": {"this_property": ["HSE06 single point (52 atoms, 6 k-points): 34 s on 16 vCPUs (AMD EPYC).", "HSE06 DFPT permittivity and Born charges with their ground state (52 atoms, 6 k-points, further k-points of its own for the field's response): 2.2 min on 32 vCPUs (AMD EPYC).", "Together these used 78 vCPU-minutes."]}}